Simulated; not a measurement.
{"formula": "RbCuO", "space_group": "I4/mmm", "property": "band gap under pressure", "method": {"name": "r²SCAN, from cells of slightly less and more volume with the shape and atoms relaxed, at 0 K", "program": "dft", "known_error": "In our tests of r²SCAN on nine mostly stiff crystals without moments, the gap's dE/d ln V was on average 1.0 eV from the measured one and its dE/dP 7 meV per GPa, though a soft crystal's error per GPa can be many times that."}, "notes": ["The remaining notes are on the crystal's structure and ground state.", "r²SCAN puts Cu's and Ag's filled d levels too high, so such a compound's gap is typically 0.8 to 1.5 eV too narrow, and can close."], "values": {"gap_slope_with_pressure_meV_per_GPa": 46.7, "gap_slope_with_log_volume_eV": -1.44, "least_direct_gap_slope_with_log_volume_eV": -1.52, "hydrostatic_bulk_modulus_GPa": 30.8}, "structure": {"cell": {"a": 9.477, "c": 5.822}, "sites": [["Rb", "8i", 0.3047, 0, 0], ["Cu", "8h", 0.3645, 0.3645, 0], ["O", "8j", 0.2286, 0.5, 0]], "relaxed_in": "r²SCAN", "starting_structure": "a calculated one from the Materials Project"}, "ground_state": {"method": "r²SCAN", "program": "dft", "energy_above_hull_meV_per_atom": 0, "band_gap_eV": 1.49, "magnetic_order": "none"}, "notes_on_the_results": {"notes": ["With 2% less and more volume (steps of 0.02 in ln V), and the shape and atoms relaxed, the pressure changes by +0.64 and −0.59 GPa, which is a bulk modulus of 30.8 GPa. Each 1% of volume changes a by 0.33% and c by 0.33%.", "The r²SCAN gap changes by +26 meV when squeezed and by −32 meV when stretched, so dE/d ln V is −1.44 eV and dE/dP is 46.7 meV per GPa.", "The least direct gap changes by +28 meV when squeezed and by −33 meV when stretched, so its dE/d ln V is −1.52 eV and its dE/dP is 49.4 meV per GPa.", "The remaining notes are on the crystal's structure and ground state.", "The crystal's relaxation began in space group I-4m2 with 12 atoms in the primitive cell, and ended within 0.03 Å of the higher symmetry of space group I4/mmm."]}, "run_times": {"this_property": ["r²SCAN relaxation in a fixed cell, 5 runs (12 atoms, 160 k-points): from 9 s (1 step) to 16 s (4 steps) on 16 vCPUs (AMD EPYC), summing to 61 s.", "r²SCAN single point with band energies, 3 runs (12 atoms, 32 k-points, bands at 34 k-points): 18 to 19 s each on 4 vCPUs (AMD EPYC), summing to 55 s.", "Together these used 20 vCPU-minutes."]}}